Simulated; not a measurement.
{"formula": "Au7Zn3Ga", "space_group": "C2/m", "property": "Bader charges", "method": {"name": "r²SCAN, with Bader's analysis of the density", "program": "our DFT code", "known_error": "In our tests on over 100 crystals, our DFT code's and VASP's mean charges of an element differed by 0.01 e in the median, and by about 0.3 e at most, in perchlorates, where our DFT code's match a calculation with all the electrons."}, "notes": ["Sites are numbered by element in the order of the structure's list, and are given only where an element's atoms differ by 0.05 e or more.", "A Bader charge is not an oxidation state: in a salt it's usually smaller, and in an alloy it also counts how the atoms share the space.", "Our own script averages the atoms' charges, and gives any maximum of the density on a bond between two like atoms of a non-metal or metalloid to those atoms.", "Electrons between the atoms, as in an electride, count as an atom's unless the density has a maximum there.", "The values leave out spin–orbit coupling.", "The remaining notes are on the crystal's structure and ground state.", "The crystal's structure is within 0.1 Å of space group Immm."], "structure": {"cell": {"a": 9.432, "b": 9.703, "c": 4.919, "beta": 120.98}, "sites": [["Au", "2a", 0, 0, 0], ["Au", "4i", 0.3203, 0, 0.8234], ["Au", "8j", 0.1741, 0.2773, 0.6747], ["Zn", "2d", 0, 0.5, 0.5], ["Zn", "4g", 0, 0.2688, 0], ["Ga", "2c", 0, 0, 0.5]], "relaxed_in": "r²SCAN", "starting_structure": "a calculated one from the Alexandria database"}, "values": {"mean_charges_e": {"Au": -0.38, "Zn": 0.65, "Ga": 0.71}, "charges_of_unlike_sites_e": {"Au1": -0.53, "Au2": -0.38, "Au3": -0.34}, "mean_basin_volumes_Å3": {"Au": 20.8, "Zn": 11.4, "Ga": 13.1}}, "ground_state": {"method": "r²SCAN", "program": "our DFT code", "energy_above_hull_meV_per_atom": 87, "magnetic_order": "none"}, "run_times": {"this_property": ["Our DFT code, r²SCAN single point with Bader charges (11 atoms, 486 k-points): 46 s on 16 vCPUs (Intel Xeon)."]}}